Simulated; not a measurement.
{"formula": "YTaCo", "space_group": "P4/nmm", "property": "Bader charges", "method": {"name": "r²SCAN, with Bader's analysis of the density", "program": "our DFT code", "known_error": "In our tests on over 100 crystals, our DFT code's and VASP's mean charges of an element differed by 0.01 e in the median, and by about 0.3 e at most, in perchlorates, where our DFT code's match a calculation with all the electrons."}, "notes": ["A Bader charge is not an oxidation state: in a salt it's usually smaller, and in an alloy it also counts how the atoms share the space.", "Our own script averages the atoms' charges, and gives any maximum of the density on a bond between two like atoms of a non-metal or metalloid to those atoms.", "Electrons between the atoms, as in an electride, count as an atom's unless the density has a maximum there.", "The values leave out spin–orbit coupling.", "The remaining notes are on the crystal's structure and ground state.", "r²SCAN puts the magnetic metals Cr, Fe and Co too low in energy beside many of their compounds, so one that has been made can seem unstable, most of all where that element is among its competing phases."], "values": {"mean_charges_e": {"Y": 1.44, "Ta": 0.58, "Co": -2.02}, "mean_basin_volumes_Å3": {"Y": 17.7, "Ta": 18.1, "Co": 23.6}}, "structure": {"origin_choice": 2, "cell": {"a": 4.357, "c": 6.262}, "sites": [["Y", "2c", 0.25, 0.25, 0.3749], ["Ta", "2a", 0.75, 0.25, 0], ["Co", "2c", 0.25, 0.25, 0.8182]], "relaxed_in": "r²SCAN", "starting_structure": "a calculated one from the Alexandria database"}, "ground_state": {"method": "r²SCAN", "program": "our DFT code", "energy_above_hull_meV_per_atom": 45, "magnetic_order": "none"}, "run_times": {"this_property": ["Our DFT code, r²SCAN single point with Bader charges (6 atoms, 720 k-points): 24 s on 4 vCPUs (AMD EPYC)."]}}